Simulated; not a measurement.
{"formula": "Ca4Au2N", "space_group": "I4/mmm", "property": "relaxed structure and formation energy", "method": {"name": "r²SCAN", "program": "dft", "known_error": "On alloys and other crystals with few anions or none in our tests, it missed measured formation enthalpies by 0.05 eV per atom and volumes by 1.5% on average. Its competing phases and elements may have used any of our builds. Put on one zero, their energies agreed within 0.13 meV per atom in nine of ten, but about one magnetic run in fifty ended in another state."}, "notes": ["A learned potential took the relaxation's first steps, and DFT finished it. No distortion of lower symmetry was looked for, except any that an order of spins or orbitals brings, so the crystal may be unstable against one.", "The values with spin–orbit coupling rest on a further run, with no atom moved. All the others leave it out.", "The hull is built from a list of measured and predicted phases of these elements, in the same method. Most of those were relaxed by a learned potential and then loosely by DFT, which in a few left the potential's cell as it was.", "In our tests the cohesive energies of 22 transition metals missed by 0.4 eV per atom on average, and a compound carries its elements' errors in proportion.", "The states at the Fermi level are averaged over about 0.1 eV.", "A label such as Ca1 counts that element's sites, in the structure's order.", "The formation energy is relative to fcc Ca, fcc Au and N₂ molecules.", "Our list of phases has no other structure of this formula, so none was compared."], "structure": {"cell": {"a": 4.731, "c": 15.097}, "sites": [["Ca", "4c", 0, 0.5, 0], ["Ca", "4e", 0, 0, 0.1627], ["Au", "4e", 0, 0, 0.3618], ["N", "2a", 0, 0, 0]], "relaxed_in": "r²SCAN", "before_relaxation": {"source": "a calculated one from the Alexandria database", "space_group": "I4/mmm", "cell": {"a": 4.773, "c": 15.255}, "sites": [["Ca", "4c", 0, 0.5, 0], ["Ca", "4e", 0, 0, 0.1622], ["Au", "4e", 0, 0, 0.3618], ["N", "2a", 0, 0, 0]]}}, "values": {"formation_energy_eV_per_atom": -0.826, "energy_above_hull_meV_per_atom": 45, "cohesive_energy_eV_per_atom": 3.68, "band_gap_eV": 0.0, "states_at_fermi_level_per_eV_per_atom": 0.32, "unenhanced_sommerfeld_coefficient_mJ_per_K2_per_mol_of_atoms": 0.75, "density_g_per_cm3": 5.58, "volume_Å3_per_atom": 24.14, "magnetic_order": "none", "formation_energy_with_spin_orbit_eV_per_atom": -0.829, "band_gap_with_spin_orbit_eV": 0.0, "states_at_fermi_level_with_spin_orbit_per_eV_per_atom": 0.33, "dimensions_of_bonding": 3, "is_polar": false, "nearest_neighbours_Å": {"Ca–N": 2.37, "Ca–Au": 3.01}, "neighbours": {"Ca1": "2 N at 2.37 Å (180° apart) and 4 Au at 3.15 Å", "Ca2": "1 N at 2.46 Å and 5 Au (1 at 3.01 and 4 at 3.37 Å)", "Au": "9 Ca (1 at 3.01, 4 at 3.15 and 4 at 3.37 Å)", "N": "6 Ca (4 at 2.37 and 2 at 2.46 Å) [NCa₆ octahedron]"}, "shortest_distances_of_other_pairs_Å": {"Ca–Ca": 3.35}, "lowest_mixture_of_other_formulas": [{"formula": "CaAu", "space_group": "P2_1/m", "share_of_atoms": 0.571, "formation_energy_eV_per_atom": -0.853, "structure_is_by_analogy": true}, {"formula": "Ca2N", "space_group": "R-3m", "share_of_atoms": 0.429, "formation_energy_eV_per_atom": -0.897, "structure_is_from": "the Materials Project"}], "energy_above_that_mixture_meV_per_atom": 45}, "notes_on_the_results": {"notes": ["No moments survive from a start with parallel spins."]}, "run_times": {"relaxation_and_ground_state": ["The learned potential PET-MAD, first guess at the structure, which DFT may not use (7 atoms): 14 s on 4 vCPUs (AMD EPYC).", "r²SCAN single point, 4 runs (7 atoms): from 7 s (243 k-points, light settings) to 18 s (75 k-points, spin-polarised) on 4 vCPUs (AMD EPYC), summing to 49 s.", "r²SCAN relaxation (7 atoms, 243 k-points, 5 steps): 15 s on 4 vCPUs (AMD EPYC).", "r²SCAN single point with band energies (7 atoms, 288 k-points, bands at 128 k-points): 14 s on 4 vCPUs (AMD EPYC).", "r²SCAN single point with density of states (7 atoms, 147 k-points, 1,176-point k-mesh for the density of states): 19 s on 4 vCPUs (AMD EPYC).", "r²SCAN+SOC single point with density of states (7 atoms, 147 k-points, 1,176-point k-mesh for the density of states): 20 s on 16 vCPUs (AMD EPYC).", "Together these used 13 vCPU-minutes."]}}